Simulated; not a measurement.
{"molecule": "CrOCl3", "what": "The cross section and rate for the ionisation of trichlorooxochromium by electrons, with its polarisability, in the gas", "formula": "Cl3CrO", "about": "Each species is calculated as one molecule in vacuum, in its lowest form found. Molecules are chosen to fill series, and some have never been made.", "series": ["The ions of MOCl3, in the gas", "The ions of Cr(O)X3, in the gas", "The ions of CrOClₙ, in the gas"], "method": {"structure": "The lowest form found of the neutral, a doublet, from starts that the learned potential OrbMol-v2 proposed. It was relaxed in ωB97X-D3(BJ), in PySCF.", "cross_section": "The binary-encounter-Bethe (BEB) model of Kim and Rudd (Phys. Rev. A 50, 3954), a formula with no fitted constant, on the binding and kinetic energies of Hartree–Fock orbitals from PySCF 2.15.1. Those are in def2-TZVP. The level with the largest share (39%) of the orbital that ωB97X-D3(BJ)'s ion lacks is moved to ωB97M-V's vertical ionisation energy, as is any that lies above that, and the others keep Hartree–Fock's energies, which are often too deep. The rates depend strongly on those levels, so they're rougher than the peak. It's the total over all the ions that a collision gives, but leaves out excitation followed by autoionisation. Orbitals of like energies are listed together. Atoms beyond Ne have that basis uncontracted, and SBKJC core potentials, after Huo and Kim (Chem. Phys. Lett. 319, 576). Ionisation from those cores is left out.", "on_G₀W₀'s_levels": "The same sum, on ωB97X-D3(BJ)'s orbitals in that basis, with their binding energies from PySCF's G₀W₀ (density-fitted, by analytic continuation), and with no level moved. Each estimates a band of the photoelectron spectrum, without spin–orbit coupling, though beyond about 20 eV a real band often breaks up into satellites. Levels that DFT puts deeper than 40 eV only keep DFT's energies, and are marked so. A level's make-up is Löwdin's, in the free atoms' orbitals. Each spin has levels of its own, which only roughly stand for the ion's multiplets.", "dipole_and_polarisability": "ωB97M-V without its VV10 term, in PySCF, with all electrons in x2c-TZVPPall and diffuse functions. The polarisability is the electronic part alone, from the dipole in small static fields."}, "checks_against_measurements": ["On 1 measured peak cross section of a transition metal's compound, BEB on Hartree–Fock's levels is off by 0.30 Å² (2.0%), but that is too few to judge. BEB on G₀W₀'s levels is off by 9.7%.", "The rates, and the cross sections away from the peak, aren't checked.", "On 23 measured first photoelectron bands of transition metals' compounds (mostly closed shells), G₀W₀ is off by a mean of 0.25 eV (2.6%) and at most 0.7 eV, which passes the limit of 5% that was set beforehand. Their deeper levels aren't checked.", "On 16 measured polarisabilities (of hydrides, halides, three metallocenes and OsO4), ωB97M-V is off by a mean of 0.31 Å³ (3.6%), which passes the limit of 6% that was set beforehand, as do its trends. It had no case like this one, so this counts as unchecked."], "doubts": ["Some of these results are doubtful; see the notes after them."], "vertical_ionisation_energy_eV": {"ωB97M-V": 10.63, "PBE0-D3(BJ)": 10.36, "r²SCAN-D4": 9.76, "B2GP-PLYP-D3(BJ)": 7.36, "CCSD(T)": 9.83}, "Hartree–Fock_orbitals_[binding_eV,kinetic_eV,electrons]": [[12.5, 24.9, 1], [12.6, 31.3, 1], [12.8, 26.1, 2], [13.2, 26.4, 1], [13.2, 32.9, 2], [14.1, 25.2, 4], [14.4, 25.8, 1], [15.0, 36.5, 4], [15.6, 31.4, 1], [15.7, 27.4, 1], [17.1, 80.1, 1], [18.1, 67.7, 2], [18.7, 95.5, 1], [19.0, 72.0, 1], [19.1, 83.0, 1], [21.8, 151.4, 1, "moved to the ionisation energy"], [29.9, 17.1, 4], [30.4, 15.7, 2], [37.1, 88.4, 2], [66.5, 85.0, 2], [69.6, 84.5, 3], [70.9, 86.3, 1], [103.0, 46.5, 1], [105.4, 46.7, 1], [563.8, 794.7, 2]], "BEB_cross_section_Å²": {"12 eV": 0.0249, "15 eV": 0.794, "20 eV": 3.63, "30 eV": 7.76, "50 eV": 11.4, "70 eV": 12.4, "100 eV": 12.3, "200 eV": 10.1, "500 eV": 6.08, "1000 eV": 3.73}, "its_peak": {"eV": 81, "Å²": 12.5}, "BEB_rate_coefficient_for_Maxwellian_electrons_m³_per_s": {"kT = 2 eV": {"value": 1.2e-16, "with_the_methods'_highest_and_lowest_ionisation_energies": [1.2e-16, 2.1e-16]}, "kT = 3 eV": {"value": 1.4e-15, "with_the_methods'_highest_and_lowest_ionisation_energies": [1.4e-15, 1.8e-15]}, "kT = 5 eV": {"value": 1.2e-14, "with_the_methods'_highest_and_lowest_ionisation_energies": [1.2e-14, 1.3e-14]}, "kT = 10 eV": {"value": 7.5e-14, "with_the_methods'_highest_and_lowest_ionisation_energies": [7.5e-14, 7.9e-14]}}, "on_G₀W₀'s_levels": {"G₀W₀_levels_[binding_eV,kinetic_eV,electrons,make-up]": [[10.8, 79.3, 1, "70% Cl 3p, 22% Cr 3d"], [11.7, 25.5, 1, "99% Cl 3p"], [11.9, 27.3, 2, "96% Cl 3p"], [11.9, 29.0, 1, "92% Cl 3p"], [12.2, 28.9, 2, "92% Cl 3p"], [13.1, 27.2, 5, "86% Cl 3p"], [13.5, 32.0, 1, "80% Cl 3p"], [13.8, 42.7, 3, "74% Cl 3p"], [14.3, 31.4, 1, "83% Cl 3p"], [14.4, 36.9, 1, "77% Cl 3p"], [14.5, 97.7, 1, "63% Cr 3d, 29% Cl 3p"], [15.4, 74.0, 3, "56% O 2p, 35% Cr 3d"], [15.5, 84.3, 1, "47% Cr 3d, 42% O 2p"], [15.7, 92.8, 2, "55% O 2p, 31% Cr 3d"], [25.3, 17.3, 4, "94% Cl 3s"], [25.7, 16.1, 2, "86% Cl 3s"], [30.3, 89.6, 2, "84% O 2s"], [56.9, 83.8, 2, "99% Cr 3p", "DFT's"], [58.8, 83.6, 4, "98% Cr 3p", "DFT's"], [88.3, 45.9, 2, "97% Cr 3s", "DFT's"], [526.3, 793.8, 2, "100% O 1s", "DFT's"]], "BEB_cross_section_Å²": {"12 eV": 0.0665, "15 eV": 1.52, "20 eV": 4.94, "30 eV": 9.52, "50 eV": 13.4, "70 eV": 14.3, "100 eV": 14.1, "200 eV": 11.4, "500 eV": 6.86, "1000 eV": 4.19}, "its_peak": {"eV": 78, "Å²": 14.4}, "BEB_rate_coefficient_for_Maxwellian_electrons_m³_per_s": {"kT = 2 eV": 2e-16, "kT = 3 eV": 2.1e-15, "kT = 5 eV": 1.6e-14, "kT = 10 eV": 9.4e-14}, "agreement": "Its first level, at 10.76 eV, is 1% above ωB97M-V's vertical ionisation energy. Its peak is 16% above that on Hartree–Fock's levels, and its rate at kT = 3 eV is 52% above theirs."}, "in_ωB97M-V": {"dipole_moment_D": 0.67, "mean_polarisability_Å³": 12.4}, "atoms_in_ωB97X-D3(BJ)_Å": "Cr 0.000 0.000 0.000; O -0.186 1.285 -0.772; Cl -1.105 0.260 1.787; Cl 1.976 -0.320 0.642; Cl -0.900 -1.661 -0.923", "notes_on_the_results": {"doubts": ["ωB97M-V is 0.80 eV from CCSD(T) for the vertical ionisation energy, so the main value is unsure.", "CCSD(T) is unsure, since its triples move it by 1.18 eV for the vertical ionisation energy.", "The double hybrid lies 2.41 eV outside the other functionals' range for the vertical ionisation energy. Either side may be wrong, as where one determinant describes a species badly.", "In the reference determinant of B2GP-PLYP-D3(BJ), CrOCl3 is a mixture of spins (⟨S²⟩ is 1.31, against 0.75 for a pure doublet), which makes B2GP-PLYP-D3(BJ) less sure."]}, "run_times": ["ωB97X-D3(BJ) relaxations of a neutral species, with its vibrations, and its single points in four functionals and with spin–orbit coupling, and its ions at that structure, its Hartree–Fock orbitals and its dipole in small fields, in PySCF (5 atoms): 1,108 s on 4 vCPUs (Intel Xeon).", "ωB97X-D3(BJ) single points of a neutral and its cation, with the neutral's Hartree–Fock orbitals and G0W0 levels, in PySCF (5 atoms): 192 s on 4 vCPUs (AMD EPYC)."]}